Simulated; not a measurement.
{"formula": "BaSr2Ag2", "space_group": "P4/mbm", "property": "electric field gradients and quadrupole couplings", "method": {"name": "r²SCAN", "program": "dft", "known_error": "In our tests on 74 crystals, 83 quadrupole couplings of various elements lay typically 10% from the measured ones, and within 25% four times in five, though small ones can be far off."}, "notes": ["The gradients are for atoms at rest. Vzz is the tensor's principal value of largest size. A coupling is the size of eQVzz/h, for the isotope's tabulated quadrupole moment Q (Stone, IAEA, INDC(NDS)-0833, 2021)."], "caution": "Some of these results are doubtful; see the notes after them.", "values": {"sites": {"Ba": {"Vzz_1e21_V_per_m2": 3.31, "asymmetry": 0.0, "Vzz_axis": "along c", "isotope": "137Ba", "quadrupole_coupling_size_MHz": 18.9, "highest_NQR_line_MHz": 9.45}, "Sr": {"Vzz_1e21_V_per_m2": 3.65, "asymmetry": 0.01, "isotope": "87Sr", "quadrupole_coupling_size_MHz": 26.9, "highest_NQR_line_MHz": 4.49}, "Ag": {"Vzz_1e21_V_per_m2": -4.72, "asymmetry": 0.98}}}, "structure": {"cell": {"a": 8.639, "c": 4.838}, "sites": [["Ba", "2a", 0, 0, 0], ["Sr", "4h", 0.1641, 0.6641, 0.5], ["Ag", "4g", 0.3835, 0.8835, 0]], "relaxed_in": "r²SCAN", "starting_structure": "a calculated one from the Alexandria database"}, "ground_state": {"method": "r²SCAN", "program": "dft", "energy_above_hull_meV_per_atom": 29, "magnetic_order": "none"}, "notes_on_the_results": {"notes": ["At Sr and Ag, a coarser mesh of k-points may change the gradient by up to a quarter, or by 0.04 × 10²¹ V/m² where it is small.", "Where the asymmetry is near 1, Vzz's sign and axis say little."]}, "run_times": {"this_property": ["r²SCAN single point with electric field gradients, 2 runs (10 atoms): 11 s (512 k-points) and 18 s (1,078 k-points) on 16 vCPUs (AMD EPYC)."]}}